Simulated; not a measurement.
{"formula": "Rb2PbHgO4", "space_group": "C2", "property": "effective masses", "method": {"name": "r²SCAN without spin–orbit coupling or phonons, as the bare bands' conductivity masses, averaged over each edge's carriers at 300 K", "program": "The DFT code and BoltzTraP2 26.3.1", "known_error": "We have no test on bands as narrow as its holes', whose masses depend strongly on the functional, and whose real carriers often hop as small polarons, while in our tests the electrons' masses of 12 semiconductors were 8% off HSE06's."}, "notes": ["A carrier's mass is the harmonic mean over directions.", "The distance to the next band is the least at one k-point, among the states within 0.1 eV of the edge.", "Coordinates of k are in the reciprocal axes of the conventional cell.", "The remaining notes are on the crystal's structure and ground state.", "The gap in r²SCAN is typically 20 to 30% too narrow, by our tests."], "structure": {"cell": {"a": 8.368, "b": 7.95, "c": 6.21, "beta": 130.17}, "sites": [["Rb", "2a", 0, 0, 0], ["Rb", "2b", 0, 0.2308, 0.5], ["Pb", "2a", 0, 0.5201, 0], ["Hg", "2b", 0, 0.717, 0.5], ["O", "4c", 0.1576, 0.6938, 0.9242], ["O", "4c", 0.2275, 0.4342, 0.3958]], "relaxed_in": "r²SCAN", "starting_structure": "a calculated one from the Alexandria database"}, "values": {"electron_mass_mₑ": 0.62, "electron_masses_by_direction_mₑ": {"at 4° from the normal to the ab plane": 0.42, "along b": 0.78, "at 4° from a": 0.85}, "electron_density_of_states_mass_mₑ": 0.64, "effective_density_of_conduction_states_at_300_K_per_cm3": 1.3e+19, "conduction_bottom_at": "Γ", "distance_to_the_next_conduction_band_eV": 3.03, "hole_mass_mₑ": 3.1, "hole_masses_by_direction_mₑ": {"at 19° from the normal to the bc plane": 2.3, "along b": 3.2, "at 19° from c": 4.5}, "hole_density_of_states_mass_mₑ": 4.5, "effective_density_of_valence_states_at_300_K_per_cm3": 2.4e+20, "valence_top_at": "near k = (0.98, 0, −0.19)", "distance_to_the_next_valence_band_eV": 0.38}, "ground_state": {"method": "r²SCAN", "program": "dft", "energy_above_hull_meV_per_atom": 35, "magnetic_order": "none"}, "run_times": {"this_property": ["r²SCAN single point with band energies, 2 runs (8 atoms, 60 k-points): 6 s (bands at 1 k-point) and 18 s (bands at 100 k-points) on 4 vCPUs (Intel Xeon).", "r²SCAN single point with band energies, 4 runs (8 atoms, 60 k-points): from 11 s (bands at 288 k-points) to 18 s (bands at 178 k-points) on 16 vCPUs (Intel Xeon), summing to 59 s.", "BoltzTraP2, band interpolation and Boltzmann transport (8 atoms, 3 bands, 526 irreducible k-points): 11 s on 4 vCPUs (Intel Xeon).", "Together these used 18 vCPU-minutes."]}}